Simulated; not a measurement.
{"formula": "MnCo2Ga3", "space_group": "P4/mmm", "property": "surface energy and work function", "of": {"face": "(1 0 3)", "termination": "MnCoGa2, with CoGa at 0.17 Å beneath it as cut"}, "method": {"name": "r²SCAN on a slab", "program": "dft", "known_error": "In our r²SCAN tests on four faces of Fe and Ni, work functions were 0.25 to 1.0 eV too low, and Fe's mean surface energy matched measurement; other magnets' are untested."}, "notes": ["The slab was started in the crystal's magnetic order, and no other was tried at the face.", "The surface stress is rough: in our test on one face of a metal, it went from 0.8 to 1.9 N/m with the mesh and the thickness.", "The moments are sizes, for each element's outermost atoms, however deep those lie. Each is within a sphere whose radius is about 0.4 of its atom's shortest bond, so a change in that bond at the face changes the value by that alone.", "The slab is bare and stoichiometric. A learned potential (PET-OMat) chose its cut and starting positions, from which r²SCAN relaxed it. A reconstruction may have been missed, and no other thickness was tried.", "The remaining notes are on the crystal's structure and ground state.", "r²SCAN puts the magnetic metals Cr, Fe and Co too low in energy beside many of their compounds, so one that has been made can seem unstable, most of all where that element is among its competing phases.", "r²SCAN can give a metal moments that are too large, or that the real one lacks, and can choose the wrong order."], "structure": {"cell": {"a": 2.803, "c": 9.469}, "sites": [["Mn", "1a", 0, 0, 0], ["Co", "2g", 0, 0, 0.346], ["Ga", "1d", 0.5, 0.5, 0.5], ["Ga", "2h", 0.5, 0.5, 0.1894]], "relaxed_in": "r²SCAN", "starting_structure": "a calculated one from the Alexandria database", "slab": {"atoms": 60, "thickness_A": 10.5, "surface_cell": {"a": 2.8, "b": 25.33, "gamma": 90.0}}}, "values": {"surface_energy_J_per_m2": 1.35, "work_function_eV": 4.65, "tensile_surface_stress_averaged_over_directions_N_per_m": 2.1, "outer_atoms_move_out_from_slab_middle_A": {"Ga": 0.15, "Mn": -0.04, "Co": 0.08}, "moment_within_spheres_of_topmost_atoms_μB": {"Co": 1.57, "Mn": 3.84}, "their_moment_within_spheres_in_the_crystal_μB": {"Co": 0.59, "Mn": 3.33}}, "ground_state": {"method": "r²SCAN", "program": "dft", "energy_above_hull_meV_per_atom": 51, "magnetic_order": "antiferromagnetic"}, "notes_on_the_results": {"notes": ["The cut breaks 22.5 Co–Ga (2.46 to 2.48 Å), 11.3 Mn–Ga (2.67 Å), 8.4 Ga–Ga (2.80 Å), 5.6 Co–Co (2.80 Å) and 2.8 Mn–Mn (2.80 Å) bonds per nm², for the two new faces together."]}, "run_times": {"this_property": ["The learned potential PET-OMat, first guess at the structure, which DFT may not use (12 atoms): 10 s on 4 vCPUs (AMD EPYC).", "The learned potential PET-OMat, screening and relaxations of candidate slabs, 3 runs (at most 96 atoms): from 37 s (1 face) to 2.7 min (11 faces) on 16 vCPUs, summing to 5.4 min.", "r²SCAN relaxation in a fixed cell, 2 runs (spin-polarised, cell with vacuum): 6 s (24 atoms, 91 k-points, 4 steps) and 16 s (60 atoms, 26 k-points, 9 steps) on one H100 GPU.", "r²SCAN relaxation in a fixed cell (12 atoms, 169 k-points, spin-polarised, cell with vacuum, 4 steps): 93 s on 4 vCPUs (Intel Xeon Platinum 8488C).", "r²SCAN relaxation in a fixed cell (48 atoms, 26 k-points, spin-polarised, cell with vacuum, 9 steps): 6.2 min on 16 vCPUs (Intel Xeon).", "r²SCAN single point, 5 runs (spin-polarised): from 30 s (12 atoms, 1,440 k-points) to 4.3 min (60 atoms, 60 k-points, cell with vacuum) on 16 vCPUs, summing to 12 min.", "r²SCAN single point, 3 runs (spin-polarised): from 76 s (12 atoms, 1,600 k-points) to 6.0 min (24 atoms, 200 k-points, cell with vacuum) on 4 vCPUs (Intel Xeon 6975P-C), summing to 9.2 min.", "Together these used 6.9 vCPU-hours and 22 s of an H100.", "These runs were for 4 cuts of its faces together."]}}